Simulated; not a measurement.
{"formula": "Ag2Zn5Ga5", "space_group": "C2/m", "property": "plasma frequency and Fermi velocity", "method": {"name": "r²SCAN", "program": "The DFT code and BoltzTraP2 26.3.1", "known_error": "In our tests on 28 metals, its plasma frequencies missed the measured ones by 13% in the median and were mostly too high, most of all in the magnets Fe and FeSn, at 1.7 and 2.6 times the measured."}, "notes": ["The sums over the Fermi surface are at 300 K, without spin–orbit coupling. The plasma frequency is Drude's, unscreened. All electrons are taken to have one mean free path λ, which isn't calculated. Correlations that make electrons heavier are left out."], "caution": "Some of these results are doubtful; see the notes after them.", "structure": {"cell": {"a": 12.124, "b": 4.514, "c": 7.625, "beta": 105.82}, "sites": [["Ag", "4i", 0.1397, 0, 0.7872], ["Zn", "2a", 0, 0, 0], ["Zn", "4i", 0.0813, 0, 0.4018], ["Zn", "4i", 0.2209, 0, 0.1888], ["Ga", "2d", 0, 0.5, 0.5], ["Ga", "4i", 0.3036, 0, 0.6153], ["Ga", "4i", 0.3865, 0, 0.0181]], "relaxed_in": "r²SCAN", "starting_structure": "a calculated one from the Alexandria database"}, "values": {"plasma_frequency_eV": 6.5, "rms_fermi_velocity_1e5_m_per_s": 9.52, "resistivity_times_mean_free_path_1e-16_ohm_m2": 11.9, "lowest_plasma_frequency_eV": 5.24, "highest_plasma_frequency_eV": 7.41, "resistivity_times_mean_free_path_along_best_axis_1e-16_ohm_m2": 9.63, "resistivity_times_mean_free_path_along_worst_axis_1e-16_ohm_m2": 16.8}, "ground_state": {"method": "r²SCAN", "program": "dft", "energy_above_hull_meV_per_atom": 105, "magnetic_order": "none"}, "notes_on_the_results": {"notes": ["The plasma frequency is 7.41 eV along b, 6.67 at 6° from [10−1] and 5.24 at 22° from the normal to the ab plane, with a root mean square of 6.50. On their own k-mesh, these sums have 0.30 states per eV and atom at the Fermi level.", "The resistivity times λ is 9.63 × 10⁻¹⁶ Ω m² along b, 11.2 at 17° from a and 16.8 at 17° from the normal to the ab plane, with a harmonic mean of 11.9.", "A check of the slopes at some points suggests that the interpolation makes the plasma frequency about 3% too low."]}, "run_times": {"this_property": ["r²SCAN single point with band energies, 24 runs (12 atoms, 240 k-points): from 14 s (bands at 328 k-points) to 55 s (bands at 1,292 k-points) on 16 vCPUs, summing to 14 min.", "BoltzTraP2, band interpolation and Boltzmann transport, 4 runs (12 atoms, 7 bands): from 11 s (116 irreducible k-points) to 31 s (2,108 irreducible k-points) on 4 vCPUs (AMD EPYC), summing to 69 s.", "BoltzTraP2, band interpolation and Boltzmann transport, 2 runs (12 atoms, 7 bands): 3.0 min (6,458 irreducible k-points) and 10 min (13,595 irreducible k-points) on 32 vCPUs (AMD EPYC).", "Together these used 11 vCPU-hours."]}}